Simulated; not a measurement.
{"formula": "ScHfTi", "space_group": "Cmcm", "property": "plasma frequency and Fermi velocity", "method": {"name": "r²SCAN", "program": "The DFT code and BoltzTraP2 26.3.1", "known_error": "In our tests on 28 metals, its plasma frequencies missed the measured ones by 13% in the median and were mostly too high, most of all in the magnets Fe and FeSn, at 1.7 and 2.6 times the measured."}, "notes": ["BoltzTraP2 interpolated the bands from 5161 irreducible k-points. The sums over the Fermi surface are at 300 K, without spin–orbit coupling. The plasma frequency is Drude's, unscreened. All electrons are taken to have one mean free path λ, which isn't calculated. Correlations that make electrons heavier are left out."], "values": {"plasma_frequency_eV": 2.73, "rms_fermi_velocity_1e5_m_per_s": 2.61, "resistivity_times_mean_free_path_1e-16_ohm_m2": 18.4, "lowest_plasma_frequency_eV": 2.42, "highest_plasma_frequency_eV": 3.23, "resistivity_times_mean_free_path_along_best_axis_1e-16_ohm_m2": 13.3, "resistivity_times_mean_free_path_along_worst_axis_1e-16_ohm_m2": 24.6}, "structure": {"cell": {"a": 3.143, "b": 16.514, "c": 4.897}, "sites": [["Sc", "4c", 0, 0.2164, 0.25], ["Hf", "4c", 0, 0.8983, 0.25], ["Ti", "4c", 0, 0.5515, 0.25]], "relaxed_in": "r²SCAN", "starting_structure": "a calculated one from the Alexandria database"}, "ground_state": {"method": "r²SCAN", "program": "dft", "energy_above_hull_meV_per_atom": 52, "magnetic_order": "none"}, "notes_on_the_results": {"notes": ["The plasma frequency is 3.23 eV along a, 2.46 along c and 2.42 along b, with a root mean square of 2.73. On their own k-mesh, these sums have 0.89 states per eV and atom at the Fermi level.", "The resistivity times λ is 13.3 × 10⁻¹⁶ Ω m² along a, 21.2 along c and 24.6 along b, with a harmonic mean of 18.4."]}, "run_times": {"this_property": ["r²SCAN single point with band energies (6 atoms, 360 k-points, bands at 108 k-points): 20 s on 4 vCPUs (AMD EPYC).", "r²SCAN single point with band energies, 10 runs (6 atoms, 360 k-points): from 7 s (bands at 275 k-points) to 24 s (bands at 1,721 k-points) on 16 vCPUs (AMD EPYC), summing to 2.5 min.", "BoltzTraP2, band interpolation and Boltzmann transport, 4 runs (6 atoms, 8 bands): from 4 s (108 irreducible k-points) to 17 s (1,900 irreducible k-points) on 4 vCPUs (Intel Xeon), summing to 30 s.", "BoltzTraP2, band interpolation and Boltzmann transport (6 atoms, 8 bands, 5,161 irreducible k-points): 85 s on 32 vCPUs (AMD EPYC).", "Together these used 88 vCPU-minutes."]}}